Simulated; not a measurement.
{"material": "amorphous Y₀.₉Ti₀.₁O₁.₅₅ on 4H-SiC", "family": "amorphous insulators on GaN and silicon carbide", "design": {"channel": "4H-SiC", "host": "Y", "guest": "Ti", "share": 0.1, "nitrogen": 0}, "what": "one periodic stack of partly crystallised Y₀.₉Ti₀.₁O₁.₅₅ and 4H-SiC(0001), with two interfaces", "formula": "Ti4Y32C120H24O68Si120", "method": "Quenched from the melt with the learned potential PET-MAD, and partly relaxed in r²SCAN with the channel's inner planes held. The barriers use this stack's line-up, HSE06 edges for the channel, and dielectric-dependent PBE0 edges for the vibrating glass. The channel is two mirrored halves, whose backs are capped with hydrogen and face each other across a gap.", "check_against_measurements": {"summary": "Barriers for holes were compared with 18 photoemission values from three groups, mostly of simple oxides on GaN. A change of insulator within one group's values was 0.63 eV off, against 1.03 eV for predicting no change, but among the metal oxides alone it was hardly better than predicting no change. Barriers for electrons failed the same check (1.6 eV off, no better than no change), and oxynitrides, the interface's own dipole and the other properties are unchecked.", "properties": {"barrier for holes": {"bar": "missed, with an error in a change of 0.63 eV, where 0.5 was allowed and predicting no change gives 1.03", "least_change_taken_as_resolved": "0.65 eV"}}, "failed": {"barrier for electrons": "an error in a change of 1.63 eV, against a bar of 0.50 and 1.60 for predicting no change"}}, "known_limit": "Against 12 measured cases on GaN and SiC, ten of this method's conduction edges were within about 0.8 eV, as often high as low. MgO's was about 3 eV too low, and that of an oxide of Al and Ti 1.5 eV too high. So a change in the barrier for electrons between insulators was no better than predicting none.", "caveats": ["By our own rule, a cell is partly crystallised if its cations' strongest Bragg peak is over half a perfect crystal's. Glassy ones have 0.15 to 0.4 of it, and some lie between.", "The hybrid's gaps of these glasses can miss those of real films by about 2 eV either way. Silica's is 9.9 eV against a measured 8.9 (Afanas'ev and Stesmans, 2000), and MgO's barriers on GaN are 2.3 eV for holes and 0.1 for electrons, against a measured 1.2 and 2.8 (Supardan and colleagues, 2019)."], "caution": "Some of these results are doubtful; see the notes after them.", "quench_ps": 13.8, "partly_crystallised": true, "strongest_bragg_peak_of_the_cations": 0.521, "barriers_ev": {"electrons": 0.93, "holes": 1.677}, "r2scan_gap_at_one_k_point_ev": 1.332, "largest_force_left_ev_angstrom": 2.332, "structure_from_learned_potential": {"lattice_angstrom": [[9.228, 5.328, 0.0], [-9.228, 5.328, 0.0], [0.0, 0.0, 45.09]], "sites_fractional": [["Si", 0.0023, 0.5017, 0.6089], ["Si", 0.1718, 0.8353, 0.6096], ["Si", 0.0039, 0.0018, 0.5996], ["Si", 0.1664, 0.3363, 0.6081], ["Si", 0.3367, 0.6692, 0.6066], ["Si", 0.3397, 0.1751, 0.6088], ["Si", 0.5015, 0.5046, 0.6092], ["Si", 0.6756, 0.8344, 0.6074], ["Si", 0.4998, 0.9993, 0.6094], ["Si", 0.6664, 0.3301, 0.6094], ["Si", 0.832, 0.6598, 0.6102], ["Si", 0.8324, 0.1686, 0.6074], ["C", 0.1681, 0.669, 0.594], ["C", 0.3347, 0.0034, 0.595], ["C", 0.1703, 0.1702, 0.594], ["C", 0.3337, 0.5, 0.5937], ["C", 0.5067, 0.836, 0.5942], ["C", 0.5039, 0.3384, 0.5945], ["C", 0.6707, 0.6664, 0.5943], ["C", 0.8372, 0.0032, 0.593], ["C", 0.665, 0.1647, 0.5939], ["C", 0.8343, 0.4983, 0.5947], ["C", 0.0006, 0.8311, 0.5957], ["C", 0.0005, 0.3348, 0.5941], ["Si", 0.1668, 0.6671, 0.5522], ["Si", 0.3342, 0.0007, 0.5527], ["Si", 0.168, 0.168, 0.5512], ["Si", 0.3334, 0.5, 0.552], ["Si", 0.5012, 0.834, 0.5522], ["Si", 0.5012, 0.3344, 0.5525], ["Si", 0.6668, 0.6655, 0.5523], ["Si", 0.8331, 0.0005, 0.5509], ["Si", 0.6658, 0.1665, 0.5522], ["Si", 0.8329, 0.4993, 0.5526], ["Si", 0.9998, 0.8318, 0.5518], ["Si", 0.0, 0.3344, 0.5522], ["C", 0.1667, 0.5, 0.5381], ["C", 0.3333, 0.8333, 0.5381], ["C", 0.1667, 1.0, 0.5381], ["C", 0.3333, 0.3333, 0.5381], ["C", 0.5, 0.6667, 0.5381], ["C", 0.5, 0.1667, 0.5381], ["C", 0.6667, 0.5, 0.5381], ["C", 0.8333, 0.8333, 0.5381], ["C", 0.6667, 1.0, 0.5381], ["C", 0.8333, 0.3333, 0.5381], ["C", 0.0, 0.6667, 0.5381], ["C", 0.0, 0.1667, 0.5381], ["Si", 0.1667, 0.5, 0.4961], ["Si", 0.3333, 0.8333, 0.4961], ["Si", 0.1667, 1.0, 0.4961], ["Si", 0.3333, 0.3333, 0.4961], ["Si", 0.5, 0.6667, 0.4961], ["Si", 0.5, 0.1667, 0.4961], ["Si", 0.6667, 0.5, 0.4961], ["Si", 0.8333, 0.8333, 0.4961], ["Si", 0.6667, 1.0, 0.4961], ["Si", 0.8333, 0.3333, 0.4961], ["Si", 0.0, 0.6667, 0.4961], ["Si", 0.0, 0.1667, 0.4961], ["C", 0.1667, 0.6667, 0.4821], ["C", 0.3333, 0.0, 0.4821], ["C", 0.1667, 0.1667, 0.4821], ["C", 0.3333, 0.5, 0.4821], ["C", 0.5, 0.8333, 0.4821], ["C", 0.5, 0.3333, 0.4821], ["C", 0.6667, 0.6667, 0.4821], ["C", 0.8333, 0.0, 0.4821], ["C", 0.6667, 0.1667, 0.4821], ["C", 0.8333, 0.5, 0.4821], ["C", 0.0, 0.8333, 0.4821], ["C", 0.0, 0.3333, 0.4821], ["Si", 0.1667, 0.6667, 0.4402], ["Si", 0.3333, 0.0, 0.4402], ["Si", 0.1667, 0.1667, 0.4402], ["Si", 0.3333, 0.5, 0.4402], ["Si", 0.5, 0.8333, 0.4402], ["Si", 0.5, 0.3333, 0.4402], ["Si", 0.6667, 0.6667, 0.4402], ["Si", 0.8333, 0.0, 0.4402], ["Si", 0.6667, 0.1667, 0.4402], ["Si", 0.8333, 0.5, 0.4402], ["Si", 0.0, 0.8333, 0.4402], ["Si", 0.0, 0.3333, 0.4402], ["C", 1.0, 0.5, 0.4264], ["C", 0.1667, 0.8333, 0.4264], ["C", 0.0, 0.0, 0.4264], ["C", 0.1667, 0.3333, 0.4264], ["C", 0.3333, 0.6667, 0.4264], ["C", 0.3333, 0.1667, 0.4264], ["C", 0.5, 0.5, 0.4264], ["C", 0.6667, 0.8333, 0.4264], ["C", 0.5, 1.0, 0.4264], ["C", 0.6667, 0.3333, 0.4264], ["C", 0.8333, 0.6667, 0.4264], ["C", 0.8333, 0.1667, 0.4264], ["Si", 1.0, 0.5, 0.3844], ["Si", 0.1667, 0.8333, 0.3844], ["Si", 0.0, 0.0, 0.3844], ["Si", 0.1667, 0.3333, 0.3844], ["Si", 0.3333, 0.6667, 0.3844], ["Si", 0.3333, 0.1667, 0.3844], ["Si", 0.5, 0.5, 0.3844], ["Si", 0.6667, 0.8333, 0.3844], ["Si", 0.5, 1.0, 0.3844], ["Si", 0.6667, 0.3333, 0.3844], ["Si", 0.8333, 0.6667, 0.3844], ["Si", 0.8333, 0.1667, 0.3844], ["C", 0.1667, 0.6667, 0.3704], ["C", 0.3333, 0.0, 0.3704], ["C", 0.1667, 0.1667, 0.3704], ["C", 0.3333, 0.5, 0.3704], ["C", 0.5, 0.8333, 0.3704], ["C", 0.5, 0.3333, 0.3704], ["C", 0.6667, 0.6667, 0.3704], ["C", 0.8333, 0.0, 0.3704], ["C", 0.6667, 0.1667, 0.3704], ["C", 0.8333, 0.5, 0.3704], ["C", 0.0, 0.8333, 0.3704], ["C", 0.0, 0.3333, 0.3704], ["H", 0.1667, 0.6667, 0.3467], ["H", 0.3333, 0.0, 0.3467], ["H", 0.1667, 0.1667, 0.3467], ["H", 0.3333, 0.5, 0.3467], ["H", 0.5, 0.8333, 0.3467], ["H", 0.5, 0.3333, 0.3467], ["H", 0.6667, 0.6667, 0.3467], ["H", 0.8333, 0.0, 0.3467], ["H", 0.6667, 0.1667, 0.3467], ["H", 0.8333, 0.5, 0.3467], ["H", 0.0, 0.8333, 0.3467], ["H", 0.0, 0.3333, 0.3467], ["Si", 0.0037, 0.5063, 0.9999], ["Si", 0.1671, 0.8362, 0.9999], ["Si", 0.003, 0.0007, 0.0046], ["Si", 0.1614, 0.3271, 0.9991], ["Si", 0.3335, 0.6698, 0.999], ["Si", 0.3388, 0.1733, 0.9995], ["Si", 0.5008, 0.5108, 0.9994], ["Si", 0.6752, 0.841, 0.9984], ["Si", 0.5017, 0.0032, 0.9986], ["Si", 0.6717, 0.3357, 0.9996], ["Si", 0.8338, 0.6679, 0.9979], ["Si", 0.8347, 0.1715, 0.0007], ["C", 0.1697, 0.6716, 0.0143], ["C", 0.3354, 0.0038, 0.0133], ["C", 0.171, 0.1688, 0.0146], ["C", 0.329, 0.4993, 0.0131], ["C", 0.5037, 0.8362, 0.0125], ["C", 0.5045, 0.341, 0.013], ["C", 0.6702, 0.6727, 0.0133], ["C", 0.8365, 0.0051, 0.0147], ["C", 0.6667, 0.1678, 0.0141], ["C", 0.8353, 0.503, 0.0136], ["C", 0.9994, 0.832, 0.0145], ["C", 0.0014, 0.3369, 0.014], ["Si", 0.1674, 0.6675, 0.0557], ["Si", 0.334, 0.0006, 0.0554], ["Si", 0.1677, 0.1672, 0.0563], ["Si", 0.3322, 0.4997, 0.0552], ["Si", 0.5006, 0.8337, 0.055], ["Si", 0.501, 0.335, 0.0552], ["Si", 0.6673, 0.6677, 0.0552], ["Si", 0.8335, 0.0004, 0.0564], ["Si", 0.6664, 0.1668, 0.0557], ["Si", 0.8334, 0.5005, 0.0554], ["Si", 0.9996, 0.8325, 0.0562], ["Si", 0.0004, 0.3344, 0.0557], ["C", 0.1667, 0.5, 0.0697], ["C", 0.3333, 0.8333, 0.0697], ["C", 0.1667, 1.0, 0.0697], ["C", 0.3333, 0.3333, 0.0697], ["C", 0.5, 0.6667, 0.0697], ["C", 0.5, 0.1667, 0.0697], ["C", 0.6667, 0.5, 0.0697], ["C", 0.8333, 0.8333, 0.0697], ["C", 0.6667, 1.0, 0.0697], ["C", 0.8333, 0.3333, 0.0697], ["C", 0.0, 0.6667, 0.0697], ["C", 0.0, 0.1667, 0.0697], ["Si", 0.1667, 0.5, 0.1117], ["Si", 0.3333, 0.8333, 0.1117], ["Si", 0.1667, 1.0, 0.1117], ["Si", 0.3333, 0.3333, 0.1117], ["Si", 0.5, 0.6667, 0.1117], ["Si", 0.5, 0.1667, 0.1117], ["Si", 0.6667, 0.5, 0.1117], ["Si", 0.8333, 0.8333, 0.1117], ["Si", 0.6667, 1.0, 0.1117], ["Si", 0.8333, 0.3333, 0.1117], ["Si", 0.0, 0.6667, 0.1117], ["Si", 0.0, 0.1667, 0.1117], ["C", 0.1667, 0.6667, 0.1257], ["C", 0.3333, 0.0, 0.1257], ["C", 0.1667, 0.1667, 0.1257], ["C", 0.3333, 0.5, 0.1257], ["C", 0.5, 0.8333, 0.1257], ["C", 0.5, 0.3333, 0.1257], ["C", 0.6667, 0.6667, 0.1257], ["C", 0.8333, 0.0, 0.1257], ["C", 0.6667, 0.1667, 0.1257], ["C", 0.8333, 0.5, 0.1257], ["C", 0.0, 0.8333, 0.1257], ["C", 0.0, 0.3333, 0.1257], ["Si", 0.1667, 0.6667, 0.1675], ["Si", 0.3333, 0.0, 0.1675], ["Si", 0.1667, 0.1667, 0.1675], ["Si", 0.3333, 0.5, 0.1675], ["Si", 0.5, 0.8333, 0.1675], ["Si", 0.5, 0.3333, 0.1675], ["Si", 0.6667, 0.6667, 0.1675], ["Si", 0.8333, 0.0, 0.1675], ["Si", 0.6667, 0.1667, 0.1675], ["Si", 0.8333, 0.5, 0.1675], ["Si", 0.0, 0.8333, 0.1675], ["Si", 0.0, 0.3333, 0.1675], ["C", 1.0, 0.5, 0.1814], ["C", 0.1667, 0.8333, 0.1814], ["C", 0.0, 0.0, 0.1814], ["C", 0.1667, 0.3333, 0.1814], ["C", 0.3333, 0.6667, 0.1814], ["C", 0.3333, 0.1667, 0.1814], ["C", 0.5, 0.5, 0.1814], ["C", 0.6667, 0.8333, 0.1814], ["C", 0.5, 1.0, 0.1814], ["C", 0.6667, 0.3333, 0.1814], ["C", 0.8333, 0.6667, 0.1814], ["C", 0.8333, 0.1667, 0.1814], ["Si", 1.0, 0.5, 0.2234], ["Si", 0.1667, 0.8333, 0.2234], ["Si", 0.0, 0.0, 0.2234], ["Si", 0.1667, 0.3333, 0.2234], ["Si", 0.3333, 0.6667, 0.2234], ["Si", 0.3333, 0.1667, 0.2234], ["Si", 0.5, 0.5, 0.2234], ["Si", 0.6667, 0.8333, 0.2234], ["Si", 0.5, 1.0, 0.2234], ["Si", 0.6667, 0.3333, 0.2234], ["Si", 0.8333, 0.6667, 0.2234], ["Si", 0.8333, 0.1667, 0.2234], ["C", 0.1667, 0.6667, 0.2373], ["C", 0.3333, 0.0, 0.2373], ["C", 0.1667, 0.1667, 0.2373], ["C", 0.3333, 0.5, 0.2373], ["C", 0.5, 0.8333, 0.2373], ["C", 0.5, 0.3333, 0.2373], ["C", 0.6667, 0.6667, 0.2373], ["C", 0.8333, 0.0, 0.2373], ["C", 0.6667, 0.1667, 0.2373], ["C", 0.8333, 0.5, 0.2373], ["C", 0.0, 0.8333, 0.2373], ["C", 0.0, 0.3333, 0.2373], ["H", 0.1667, 0.6667, 0.2611], ["H", 0.3333, 0.0, 0.2611], ["H", 0.1667, 0.1667, 0.2611], ["H", 0.3333, 0.5, 0.2611], ["H", 0.5, 0.8333, 0.2611], ["H", 0.5, 0.3333, 0.2611], ["H", 0.6667, 0.6667, 0.2611], ["H", 0.8333, 0.0, 0.2611], ["H", 0.6667, 0.1667, 0.2611], ["H", 0.8333, 0.5, 0.2611], ["H", 0.0, 0.8333, 0.2611], ["H", 0.0, 0.3333, 0.2611], ["Y", 0.5363, 0.8207, 0.8049], ["O", 0.2453, 0.2214, 0.7978], ["O", 0.5011, 0.1963, 0.9093], ["Y", 0.6816, 0.1535, 0.929], ["Y", 0.8239, 0.4448, 0.6784], ["Y", 0.8734, 0.8275, 0.6781], ["Y", 0.9984, 0.1643, 0.8132], ["O", 0.3418, 0.1985, 0.6444], ["O", 0.8487, 0.1161, 0.9076], ["O", 0.6364, 0.7173, 0.7621], ["O", 0.3945, 0.5757, 0.8086], ["O", 0.0124, 0.5639, 0.7084], ["O", 0.526, 0.2539, 0.8187], ["O", 0.6914, 0.5629, 0.8424], ["O", 0.3224, 0.5713, 0.6969], ["O", 0.3457, 0.1859, 0.9635], ["Y", 0.656, 0.0738, 0.6804], ["Y", 0.5711, 0.3161, 0.8652], ["O", 0.0162, 0.5191, 0.9642], ["O", 0.3315, 0.6678, 0.9628], ["O", 0.1018, 0.0161, 0.9142], ["Y", 0.1644, 0.4777, 0.9355], ["O", 0.8423, 0.6694, 0.9623], ["Y", 0.166, 0.5459, 0.7987], ["O", 0.4112, 0.3829, 0.8551], ["Ti", 0.0732, 0.9444, 0.8758], ["Y", 0.3314, 0.3751, 0.6776], ["O", 0.1938, 0.4215, 0.7618], ["Y", 0.9878, 0.1779, 0.6768], ["O", 0.0064, 0.5049, 0.6453], ["Y", 0.0685, 0.7527, 0.7416], ["O", 0.2447, 0.8473, 0.7074], ["O", 0.2102, 0.8172, 0.9049], ["O", 0.3492, 0.2312, 0.7114], ["Y", 0.4684, 0.4187, 0.8065], ["O", 0.9689, 0.0863, 0.7643], ["Y", 0.1894, 0.2037, 0.7496], ["O", 0.5137, 0.1804, 0.7639], ["O", 0.4515, 0.9635, 0.8195], ["Y", 0.765, 0.9404, 0.7432], ["O", 0.0742, 0.0181, 0.6757], ["O", 0.6938, 0.4961, 0.9015], ["Ti", 0.7484, 0.6513, 0.8773], ["O", 0.1034, 0.3657, 0.8413], ["Y", 0.4302, 0.9499, 0.7434], ["Y", 0.3153, 0.0582, 0.8064], ["Y", 0.5205, 0.7287, 0.6732], ["O", 0.806, 0.9771, 0.6953], ["O", 0.8423, 0.2643, 0.7007], ["Y", 0.9991, 0.6711, 0.929], ["O", 0.7053, 0.8431, 0.6431], ["O", 0.6744, 0.328, 0.9633], ["O", 0.4893, 0.9917, 0.6457], ["O", 0.3479, 0.7414, 0.7688], ["Y", 0.3149, 0.0028, 0.9325], ["O", 0.2339, 0.9891, 0.8534], ["O", 0.1839, 0.645, 0.8441], ["O", 0.748, 0.2662, 0.855], ["O", 0.826, 0.1575, 0.643], ["Y", 0.3358, 0.5317, 0.8582], ["O", 0.5428, 0.9459, 0.9032], ["Y", 0.9701, 0.4457, 0.8604], ["O", 0.2197, 0.9605, 0.7633], ["Y", 0.7266, 0.9684, 0.8698], ["Y", 0.521, 0.7544, 0.9286], ["O", 0.6669, 0.3178, 0.6452], ["O", 0.1582, 0.8382, 0.9641], ["O", 0.9471, 0.7406, 0.8817], ["Y", 0.9839, 0.3804, 0.7412], ["Ti", 0.6789, 0.6001, 0.7355], ["O", 0.7061, 0.4406, 0.7223], ["O", 0.1747, 0.8344, 0.6458], ["O", 0.129, 0.2934, 0.7109], ["Y", 0.1857, 0.6623, 0.6763], ["Y", 0.3944, 0.5973, 0.7436], ["O", 0.9153, 0.3066, 0.7919], ["O", 0.3418, 0.6756, 0.6424], ["O", 0.834, 0.166, 0.9649], ["O", 0.9675, 0.0039, 0.8559], ["O", 0.3486, 0.5638, 0.9064], ["Y", 0.5367, 0.3815, 0.9382], ["O", 0.4964, 0.4351, 0.7534], ["O", 0.837, 0.6523, 0.6466], ["O", 0.5004, 0.008, 0.9623], ["Y", 0.6817, 0.1754, 0.8054], ["O", 0.7009, 0.8629, 0.9625], ["O", 0.634, 0.003, 0.7681], ["Y", 0.942, 0.0542, 0.9409], ["O", 0.0253, 0.5769, 0.7689], ["O", 0.1613, 0.3258, 0.6442], ["Ti", 0.5251, 0.2773, 0.7311], ["O", 0.517, 0.131, 0.7058], ["O", 0.5055, 0.7778, 0.8535], ["Y", 0.2943, 0.0303, 0.6773], ["O", 0.6995, 0.7757, 0.896], ["O", 0.7562, 0.0199, 0.8224], ["O", 0.8686, 0.757, 0.7265], ["O", 0.4964, 0.5207, 0.6452], ["O", 0.5002, 0.5298, 0.9636], ["O", 0.5358, 0.8701, 0.7107], ["Y", 0.3445, 0.8514, 0.8646], ["O", 0.0068, 0.486, 0.906], ["O", 0.598, 0.618, 0.7033], ["O", 0.1363, 0.2952, 0.9631]]}, "structure_after_r2scan": {"lattice_angstrom": [[9.228, 5.328, 0.0], [-9.228, 5.328, 0.0], [0.0, 0.0, 45.09]], "sites_fractional": [["Si", 0.9978, 0.4968, 0.6086], ["Si", 0.1681, 0.8317, 0.6092], ["Si", 0.0061, 0.003, 0.6061], ["Si", 0.169, 0.3359, 0.6081], ["Si", 0.3339, 0.6676, 0.6067], ["Si", 0.3366, 0.1698, 0.6078], ["Si", 0.4997, 0.5013, 0.608], ["Si", 0.6712, 0.8339, 0.6083], ["Si", 0.5006, 0.9985, 0.6087], ["Si", 0.6633, 0.3283, 0.6087], ["Si", 0.8308, 0.659, 0.6096], ["Si", 0.8334, 0.1665, 0.6073], ["C", 0.165, 0.6656, 0.5941], ["C", 0.3336, 0.9998, 0.5947], ["C", 0.1689, 0.1681, 0.594], ["C", 0.3336, 0.5005, 0.5934], ["C", 0.5039, 0.8342, 0.5942], ["C", 0.5008, 0.3349, 0.5939], ["C", 0.6689, 0.6667, 0.5946], ["C", 0.8377, 0.0, 0.5943], ["C", 0.6659, 0.1641, 0.5938], ["C", 0.8319, 0.4966, 0.5944], ["C", 0.9996, 0.8318, 0.5958], ["C", 0.001, 0.3329, 0.5941], ["Si", 0.166, 0.6662, 0.5523], ["Si", 0.3337, 0.9998, 0.5525], ["Si", 0.1671, 0.167, 0.5517], ["Si", 0.3331, 0.4999, 0.5519], ["Si", 0.5011, 0.8337, 0.5522], ["Si", 0.5005, 0.3338, 0.5522], ["Si", 0.6667, 0.666, 0.5525], ["Si", 0.834, 0.9997, 0.5518], ["Si", 0.6662, 0.1663, 0.5522], ["Si", 0.8327, 0.4992, 0.5525], ["Si", 0.9997, 0.8326, 0.5524], ["Si", 0.0002, 0.3339, 0.5522], ["C", 0.1667, 0.5, 0.5381], ["C", 0.3333, 0.8333, 0.5381], ["C", 0.1667, 1.0, 0.5381], ["C", 0.3333, 0.3333, 0.5381], ["C", 0.5, 0.6667, 0.5381], ["C", 0.5, 0.1667, 0.5381], ["C", 0.6667, 0.5, 0.5381], ["C", 0.8333, 0.8333, 0.5381], ["C", 0.6667, 1.0, 0.5381], ["C", 0.8333, 0.3333, 0.5381], ["C", 0.0, 0.6667, 0.5381], ["C", 0.0, 0.1667, 0.5381], ["Si", 0.1667, 0.5, 0.4961], ["Si", 0.3333, 0.8333, 0.4961], ["Si", 0.1667, 1.0, 0.4961], ["Si", 0.3333, 0.3333, 0.4961], ["Si", 0.5, 0.6667, 0.4961], ["Si", 0.5, 0.1667, 0.4961], ["Si", 0.6667, 0.5, 0.4961], ["Si", 0.8333, 0.8333, 0.4961], ["Si", 0.6667, 1.0, 0.4961], ["Si", 0.8333, 0.3333, 0.4961], ["Si", 0.0, 0.6667, 0.4961], ["Si", 0.0, 0.1667, 0.4961], ["C", 0.1667, 0.6667, 0.4821], ["C", 0.3333, 0.0, 0.4821], ["C", 0.1667, 0.1667, 0.4821], ["C", 0.3333, 0.5, 0.4821], ["C", 0.5, 0.8333, 0.4821], ["C", 0.5, 0.3333, 0.4821], ["C", 0.6667, 0.6667, 0.4821], ["C", 0.8333, 0.0, 0.4821], ["C", 0.6667, 0.1667, 0.4821], ["C", 0.8333, 0.5, 0.4821], ["C", 0.0, 0.8333, 0.4821], ["C", 0.0, 0.3333, 0.4821], ["Si", 0.1667, 0.6667, 0.4402], ["Si", 0.3333, 0.0, 0.4402], ["Si", 0.1667, 0.1667, 0.4402], ["Si", 0.3333, 0.5, 0.4402], ["Si", 0.5, 0.8333, 0.4402], ["Si", 0.5, 0.3333, 0.4402], ["Si", 0.6667, 0.6667, 0.4402], ["Si", 0.8333, 0.0, 0.4402], ["Si", 0.6667, 0.1667, 0.4402], ["Si", 0.8333, 0.5, 0.4402], ["Si", 0.0, 0.8333, 0.4402], ["Si", 0.0, 0.3333, 0.4402], ["C", 1.0, 0.5, 0.4264], ["C", 0.1667, 0.8333, 0.4264], ["C", 0.0, 0.0, 0.4264], ["C", 0.1667, 0.3333, 0.4264], ["C", 0.3333, 0.6667, 0.4264], ["C", 0.3333, 0.1667, 0.4264], ["C", 0.5, 0.5, 0.4264], ["C", 0.6667, 0.8333, 0.4264], ["C", 0.5, 1.0, 0.4264], ["C", 0.6667, 0.3333, 0.4264], ["C", 0.8333, 0.6667, 0.4264], ["C", 0.8333, 0.1667, 0.4264], ["Si", 1.0, 0.5, 0.3844], ["Si", 0.1667, 0.8333, 0.3844], ["Si", 0.0, 0.0, 0.3844], ["Si", 0.1667, 0.3333, 0.3844], ["Si", 0.3333, 0.6667, 0.3844], ["Si", 0.3333, 0.1667, 0.3844], ["Si", 0.5, 0.5, 0.3844], ["Si", 0.6667, 0.8333, 0.3844], ["Si", 0.5, 1.0, 0.3844], ["Si", 0.6667, 0.3333, 0.3844], ["Si", 0.8333, 0.6667, 0.3844], ["Si", 0.8333, 0.1667, 0.3844], ["C", 0.1667, 0.6667, 0.3704], ["C", 0.3333, 0.0, 0.3704], ["C", 0.1667, 0.1667, 0.3704], ["C", 0.3333, 0.5, 0.3704], ["C", 0.5, 0.8333, 0.3704], ["C", 0.5, 0.3333, 0.3704], ["C", 0.6667, 0.6667, 0.3704], ["C", 0.8333, 0.0, 0.3704], ["C", 0.6667, 0.1667, 0.3704], ["C", 0.8333, 0.5, 0.3704], ["C", 0.0, 0.8333, 0.3704], ["C", 0.0, 0.3333, 0.3704], ["H", 0.1667, 0.6667, 0.3467], ["H", 0.3333, 0.0, 0.3467], ["H", 0.1667, 0.1667, 0.3467], ["H", 0.3333, 0.5, 0.3467], ["H", 0.5, 0.8333, 0.3467], ["H", 0.5, 0.3333, 0.3467], ["H", 0.6667, 0.6667, 0.3467], ["H", 0.8333, 0.0, 0.3467], ["H", 0.6667, 0.1667, 0.3467], ["H", 0.8333, 0.5, 0.3467], ["H", 0.0, 0.8333, 0.3467], ["H", 0.0, 0.3333, 0.3467], ["Si", 0.0005, 0.5033, 0.9999], ["Si", 0.165, 0.832, 0.0001], ["Si", 0.0013, 0.9981, 0.0098], ["Si", 0.1592, 0.3254, 0.9991], ["Si", 0.3301, 0.6648, 0.9987], ["Si", 0.3352, 0.1667, 0.9992], ["Si", 0.4983, 0.5059, 0.999], ["Si", 0.6695, 0.8344, 0.9983], ["Si", 0.4984, 0.9991, 0.9984], ["Si", 0.6681, 0.3321, 0.9988], ["Si", 0.83, 0.6648, 0.9978], ["Si", 0.8324, 0.1702, 0.9998], ["C", 0.1673, 0.6681, 0.0142], ["C", 0.3327, 0.9997, 0.0134], ["C", 0.1687, 0.166, 0.0145], ["C", 0.3277, 0.4961, 0.013], ["C", 0.5007, 0.8326, 0.0123], ["C", 0.5009, 0.3363, 0.0125], ["C", 0.667, 0.6688, 0.0132], ["C", 0.8344, 0.0019, 0.0137], ["C", 0.6647, 0.165, 0.0136], ["C", 0.8321, 0.5001, 0.0133], ["C", 0.9972, 0.8295, 0.0145], ["C", 0.9987, 0.3341, 0.0138], ["Si", 0.1675, 0.667, 0.0556], ["Si", 0.334, 0.9999, 0.0553], ["Si", 0.1682, 0.1676, 0.0569], ["Si", 0.3318, 0.4994, 0.0551], ["Si", 0.4997, 0.8325, 0.0548], ["Si", 0.5008, 0.3341, 0.0549], ["Si", 0.6662, 0.6664, 0.0551], ["Si", 0.8326, 0.0001, 0.0567], ["Si", 0.6662, 0.1668, 0.0554], ["Si", 0.8324, 0.4996, 0.0551], ["Si", 0.9992, 0.8314, 0.0568], ["Si", 0.9998, 0.3343, 0.0555], ["C", 0.1667, 0.5, 0.0697], ["C", 0.3333, 0.8333, 0.0697], ["C", 0.1667, 1.0, 0.0697], ["C", 0.3333, 0.3333, 0.0697], ["C", 0.5, 0.6667, 0.0697], ["C", 0.5, 0.1667, 0.0697], ["C", 0.6667, 0.5, 0.0697], ["C", 0.8333, 0.8333, 0.0697], ["C", 0.6667, 1.0, 0.0697], ["C", 0.8333, 0.3333, 0.0697], ["C", 0.0, 0.6667, 0.0697], ["C", 0.0, 0.1667, 0.0697], ["Si", 0.1667, 0.5, 0.1117], ["Si", 0.3333, 0.8333, 0.1117], ["Si", 0.1667, 1.0, 0.1117], ["Si", 0.3333, 0.3333, 0.1117], ["Si", 0.5, 0.6667, 0.1117], ["Si", 0.5, 0.1667, 0.1117], ["Si", 0.6667, 0.5, 0.1117], ["Si", 0.8333, 0.8333, 0.1117], ["Si", 0.6667, 1.0, 0.1117], ["Si", 0.8333, 0.3333, 0.1117], ["Si", 0.0, 0.6667, 0.1117], ["Si", 0.0, 0.1667, 0.1117], ["C", 0.1667, 0.6667, 0.1257], ["C", 0.3333, 0.0, 0.1257], ["C", 0.1667, 0.1667, 0.1257], ["C", 0.3333, 0.5, 0.1257], ["C", 0.5, 0.8333, 0.1257], ["C", 0.5, 0.3333, 0.1257], ["C", 0.6667, 0.6667, 0.1257], ["C", 0.8333, 0.0, 0.1257], ["C", 0.6667, 0.1667, 0.1257], ["C", 0.8333, 0.5, 0.1257], ["C", 0.0, 0.8333, 0.1257], ["C", 0.0, 0.3333, 0.1257], ["Si", 0.1667, 0.6667, 0.1675], ["Si", 0.3333, 0.0, 0.1675], ["Si", 0.1667, 0.1667, 0.1675], ["Si", 0.3333, 0.5, 0.1675], ["Si", 0.5, 0.8333, 0.1675], ["Si", 0.5, 0.3333, 0.1675], ["Si", 0.6667, 0.6667, 0.1675], ["Si", 0.8333, 0.0, 0.1675], ["Si", 0.6667, 0.1667, 0.1675], ["Si", 0.8333, 0.5, 0.1675], ["Si", 0.0, 0.8333, 0.1675], ["Si", 0.0, 0.3333, 0.1675], ["C", 1.0, 0.5, 0.1814], ["C", 0.1667, 0.8333, 0.1814], ["C", 0.0, 0.0, 0.1814], ["C", 0.1667, 0.3333, 0.1814], ["C", 0.3333, 0.6667, 0.1814], ["C", 0.3333, 0.1667, 0.1814], ["C", 0.5, 0.5, 0.1814], ["C", 0.6667, 0.8333, 0.1814], ["C", 0.5, 1.0, 0.1814], ["C", 0.6667, 0.3333, 0.1814], ["C", 0.8333, 0.6667, 0.1814], ["C", 0.8333, 0.1667, 0.1814], ["Si", 1.0, 0.5, 0.2234], ["Si", 0.1667, 0.8333, 0.2234], ["Si", 0.0, 0.0, 0.2234], ["Si", 0.1667, 0.3333, 0.2234], ["Si", 0.3333, 0.6667, 0.2234], ["Si", 0.3333, 0.1667, 0.2234], ["Si", 0.5, 0.5, 0.2234], ["Si", 0.6667, 0.8333, 0.2234], ["Si", 0.5, 1.0, 0.2234], ["Si", 0.6667, 0.3333, 0.2234], ["Si", 0.8333, 0.6667, 0.2234], ["Si", 0.8333, 0.1667, 0.2234], ["C", 0.1667, 0.6667, 0.2373], ["C", 0.3333, 0.0, 0.2373], ["C", 0.1667, 0.1667, 0.2373], ["C", 0.3333, 0.5, 0.2373], ["C", 0.5, 0.8333, 0.2373], ["C", 0.5, 0.3333, 0.2373], ["C", 0.6667, 0.6667, 0.2373], ["C", 0.8333, 0.0, 0.2373], ["C", 0.6667, 0.1667, 0.2373], ["C", 0.8333, 0.5, 0.2373], ["C", 0.0, 0.8333, 0.2373], ["C", 0.0, 0.3333, 0.2373], ["H", 0.1667, 0.6667, 0.2611], ["H", 0.3333, 0.0, 0.2611], ["H", 0.1667, 0.1667, 0.2611], ["H", 0.3333, 0.5, 0.2611], ["H", 0.5, 0.8333, 0.2611], ["H", 0.5, 0.3333, 0.2611], ["H", 0.6667, 0.6667, 0.2611], ["H", 0.8333, 0.0, 0.2611], ["H", 0.6667, 0.1667, 0.2611], ["H", 0.8333, 0.5, 0.2611], ["H", 0.0, 0.8333, 0.2611], ["H", 0.0, 0.3333, 0.2611], ["Y", 0.5102, 0.7805, 0.8039], ["O", 0.2217, 0.1929, 0.7975], ["O", 0.4849, 0.1743, 0.9091], ["Y", 0.6676, 0.1357, 0.9282], ["Y", 0.8076, 0.4358, 0.6778], ["Y", 0.8705, 0.8373, 0.6732], ["Y", 0.9686, 0.1377, 0.8112], ["O", 0.3402, 0.1796, 0.6439], ["O", 0.8302, 0.087, 0.9071], ["O", 0.604, 0.6664, 0.761], ["O", 0.3613, 0.5376, 0.8082], ["O", 0.9896, 0.5576, 0.7082], ["O", 0.4952, 0.2167, 0.8186], ["O", 0.6713, 0.532, 0.8422], ["O", 0.2924, 0.5695, 0.6981], ["O", 0.3337, 0.1698, 0.9631], ["Y", 0.6705, 0.0508, 0.6796], ["Y", 0.5475, 0.2884, 0.8648], ["O", 0.0097, 0.5134, 0.9641], ["O", 0.3245, 0.657, 0.9625], ["O", 0.0784, 0.9854, 0.914], ["Y", 0.15, 0.4649, 0.9353], ["O", 0.841, 0.6743, 0.9623], ["Y", 0.1422, 0.5252, 0.7981], ["O", 0.3863, 0.3536, 0.8551], ["Ti", 0.0494, 0.9184, 0.8752], ["Y", 0.3436, 0.3386, 0.6758], ["O", 0.1327, 0.3795, 0.7612], ["Y", 0.002, 0.2035, 0.6768], ["O", 0.9917, 0.4923, 0.6451], ["Y", 0.0414, 0.7381, 0.74], ["O", 0.2331, 0.8358, 0.7071], ["O", 0.1976, 0.7863, 0.9064], ["O", 0.3409, 0.1758, 0.7094], ["Y", 0.4402, 0.3836, 0.8065], ["O", 0.9456, 0.0425, 0.7657], ["Y", 0.1642, 0.1537, 0.7497], ["O", 0.4807, 0.1214, 0.7641], ["O", 0.4172, 0.9197, 0.8177], ["Y", 0.7498, 0.8986, 0.7426], ["O", 0.0355, 0.0237, 0.6541], ["O", 0.6736, 0.4703, 0.901], ["Ti", 0.7304, 0.6243, 0.8767], ["O", 0.0726, 0.3389, 0.8394], ["Y", 0.4241, 0.9044, 0.7405], ["Y", 0.285, 0.0221, 0.8056], ["Y", 0.4939, 0.6845, 0.6734], ["O", 0.8408, 0.9953, 0.6987], ["O", 0.8437, 0.2628, 0.6994], ["Y", 0.9854, 0.6549, 0.9292], ["O", 0.6836, 0.8399, 0.6455], ["O", 0.6657, 0.3219, 0.9624], ["O", 0.4958, 0.9945, 0.6453], ["O", 0.3252, 0.6982, 0.766], ["Y", 0.3022, 0.9809, 0.9321], ["O", 0.2106, 0.9575, 0.8535], ["O", 0.1585, 0.6161, 0.8444], ["O", 0.7214, 0.2333, 0.8556], ["O", 0.8306, 0.1585, 0.643], ["Y", 0.3063, 0.4986, 0.8579], ["O", 0.527, 0.9218, 0.9034], ["Y", 0.9425, 0.4189, 0.8603], ["O", 0.1734, 0.9441, 0.7625], ["Y", 0.7025, 0.9391, 0.8695], ["Y", 0.5081, 0.7281, 0.9286], ["O", 0.6544, 0.316, 0.6444], ["O", 0.1487, 0.8295, 0.9645], ["O", 0.93, 0.7138, 0.8807], ["Y", 0.9279, 0.369, 0.7445], ["Ti", 0.6426, 0.5551, 0.7349], ["O", 0.6911, 0.4037, 0.7264], ["O", 0.1714, 0.8293, 0.6455], ["O", 0.1706, 0.2785, 0.7091], ["Y", 0.1658, 0.6477, 0.6759], ["Y", 0.3405, 0.5254, 0.7416], ["O", 0.8684, 0.2739, 0.7907], ["O", 0.3357, 0.6749, 0.6425], ["O", 0.8292, 0.1588, 0.9639], ["O", 0.9451, 0.9769, 0.8548], ["O", 0.3331, 0.5379, 0.9063], ["Y", 0.516, 0.3601, 0.9377], ["O", 0.4637, 0.3803, 0.7539], ["O", 0.8291, 0.6489, 0.6461], ["O", 0.493, 0.0013, 0.9622], ["Y", 0.6451, 0.132, 0.8056], ["O", 0.6935, 0.8545, 0.9622], ["O", 0.6147, 0.9569, 0.768], ["Y", 0.9185, 0.0291, 0.9403], ["O", 0.9997, 0.5701, 0.7703], ["O", 0.1761, 0.336, 0.6442], ["Ti", 0.5063, 0.2314, 0.7323], ["O", 0.5293, 0.1023, 0.7063], ["O", 0.4801, 0.7442, 0.8532], ["Y", 0.3318, 0.0142, 0.6741], ["O", 0.6821, 0.7493, 0.8954], ["O", 0.7291, 0.987, 0.8224], ["O", 0.8265, 0.7232, 0.7217], ["O", 0.4935, 0.509, 0.6441], ["O", 0.4993, 0.5226, 0.9629], ["O", 0.5527, 0.8503, 0.7085], ["Y", 0.3216, 0.82, 0.8643], ["O", 0.9841, 0.4586, 0.9058], ["O", 0.5294, 0.5361, 0.7039], ["O", 0.134, 0.29, 0.9634]]}, "definitions": "The barrier for holes is the channel's valence edge less the insulator's, and that for electrons is the insulator's conduction edge less the channel's. By our own rule, the glass's valence edge passes over one filled level for every 20 anions, which in oxides usually puts it 0.2 to 0.7 eV under the highest, and with nitrogen can put it further. Its conduction edge passes over up to as many empty levels that are spread over fewer than ten atoms.", "notes_on_the_results": {"caveats": ["Half or more of this design's stacks partly crystallised, so its mean barriers aren't those of a wholly amorphous insulator."]}, "run_times": ["r²SCAN and HSE06 on the channel's crystal (8 atoms): 8 s on 16 vCPUs (Intel Xeon).", "melt, quench and vibrations of the glass with PET-MAD, 6 runs (102 atoms): 833 to 969 s each on 4 vCPUs (Intel Xeon).", "r²SCAN relaxation of the glass in the DFT code, 6 runs (102 atoms): 126 to 508 s each on 16 vCPUs (AMD EPYC, Intel Xeon).", "levels of the glass in the DFT code, once with HSE06 and twice with dielectric-dependent PBE0, 6 runs (102 atoms): 222 to 388 s each on 16 vCPUs (AMD EPYC, Intel Xeon).", "melt and quench of the insulator on the channel with PET-MAD, 10 runs (272 atoms): 815 to 1,704 s each on 16 vCPUs (AMD EPYC, Intel Xeon).", "r²SCAN relaxation of the stack in the DFT code, 10 runs (368 atoms): 173 to 421 s each on 16 vCPUs (AMD EPYC, Intel Xeon)."]}